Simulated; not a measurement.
{"material": "amorphous SiO₂/largely crystalline HfO₂ with an oxide layer of 50% Na and 50% Zr", "family": "dipole layers between amorphous silica and largely crystalline hafnia", "design": {"dopant": "Zr", "codopant": "Na", "share": 50}, "added_cations_1e14_per_cm2": {"Na": 3.63, "Zr": 3.63}, "method": "Learned potentials made this structure. NEP89 quenched the two films, and PET-MAD relaxed them, and then, with every mass set to 25 u, melted the middle of the stack at 5000 K, held it at 3200 K for 4.5 ps, cooled it to 1400 K in 9 ps and then to 100 K, and relaxed it. r²SCAN at 500 eV (PAW, Γ point, dipole correction) then relaxed it for up to 12 steps, towards 0.12 eV/Å. Atoms tagged 0 stayed where the potentials put them, and those tagged 2 moved as one body. The undoped stacks' and crystalline oxides' values were calculated beforehand in the DFT code, with the same PAW files. A threshold shift is the vacuum step of a blank, which is the same stack with a layer of HfO₂, less this stack's.", "check_against_measurements": "This method missed its check: for six elements, differences between mean shifts were 0.32 V off, where 0.25 was allowed and predicting no change gives 0.44. That supports a large change's direction, and not its size. The other quantities are unchecked. No measured shift was compared for Na. No measured shift was compared for Zr.", "limits": "There is no silicon channel, gate metal or fixed charge, and the layer was put at the interface by hand. The potentials have no explicit long-range electrostatics. PET-MAD's energies favour large dipoles more than r²SCAN's do, so it probably exaggerates differences between layers. The slab's free faces can set its gap. The melt's height is fixed by an assumed volume for each oxide, which the added thickness mostly repeats.", "note": "This is one small glass. Its step scatters from glass to glass by 0.6 to 1.2 V, depending on the layer, so only the mean of many is a prediction. A state's shares are as the DFT code divides it among the atoms, and another division would give other shares.", "zero_of_the_shifts": "The blank only adds HfO₂ to HfO₂, which should shift nothing, yet its vacuum step lies 0.26 ± 0.05 V from that of the stack with no layer, for an unknown cause. So the zero of these shifts is unsure by about that much, and those from the blank were mostly more negative than the measured ones.", "threshold_shift_of_all_cells_V": {"mean": -0.966, "standard_error": 0.083, "cells": 127, "mean_from_the_stack_with_no_layer": -0.701}, "r2SCAN": {"vacuum_step_hafnia_less_silica_eV": -0.258, "slab_gap_eV": 4.157, "highest_filled_state_shares": {"O": 0.95, "Si": 0.0, "Hf": 0.04, "Na": 0.0, "Zr": 0.01}, "lowest_empty_state_shares": {"O": 0.64, "Si": 0.19, "Hf": 0.01, "Na": 0.11, "Zr": 0.05}, "threshold_shift_V": -1.419, "largest_force_left_eV_per_angstrom": 0.092, "dopants": {"Na": {"effective_coordination_number": 4.07, "oxygen_bond_angstrom": 2.413, "share_of_its_oxygens_on_Si": 0.59, "share_of_its_oxygens_on_Hf": 0.47}, "Zr": {"effective_coordination_number": 4.88, "oxygen_bond_angstrom": 2.065, "share_of_its_oxygens_on_Si": 0.67, "share_of_its_oxygens_on_Hf": 0.39}}, "Si_O_Si_bridges": 41, "oxygens_on_one_Si": 14, "O_O_bonds": 0}, "structure_from_the_learned_potentials": {"cell_angstrom": [10.5, 10.5, 29.0], "elements": "O O O O Si O O Si Si Si O O Si O O O O Si Si O O O O O Si Si O Si O O O O O Si Si Si O Si Si Si Si O O O O O O Si O O O O O O O O O O Si Si Si O O Si O O Si O O O Si O O O Hf O O Hf O O O Hf O O Hf O Hf Hf O O O O Hf Hf Hf O O O Hf Hf O O O O O O O Hf Hf Hf Hf O O Hf Hf O O O O Hf O O Hf Hf O Hf O Hf O O O Hf O O O O O O Hf O O O O O O O Na O O Zr O O Zr O Na O O Zr Na Zr O Na", "tags": "010010111110011101101110100110101000000001110010011010100001000001101110212112121222212221121112211222222211111112221111121121121212121222221211111111111111111111", "positions_angstrom": [[6.782, 2.084, 7.685], [9.245, 8.382, 10.927], [2.41, 1.189, 8.483], [6.141, 0.869, 5.446], [9.428, 5.333, 14.341], [6.708, 7.78, 6.714], [4.629, 8.066, 11.847], [10.289, 0.82, 11.748], [10.38, 5.441, 10.022], [3.724, 8.005, 13.274], [2.312, 3.378, 12.525], [4.824, 8.987, 5.566], [7.979, 6.825, 7.132], [4.796, 2.29, 12.192], [4.73, 5.969, 10.209], [0.754, 6.608, 10.737], [10.348, 5.186, 8.367], [2.359, 0.348, 9.894], [8.329, 7.398, 10.053], [9.706, 1.882, 8.088], [1.22, 0.581, 11.027], [10.215, 8.554, 14.558], [8.788, 5.823, 10.341], [5.014, 4.557, 7.883], [4.669, 2.041, 10.596], [10.426, 5.354, 6.752], [1.465, 5.712, 6.3], [0.693, 3.578, 12.48], [2.203, 9.302, 9.476], [2.702, 5.34, 8.578], [0.192, 4.136, 11.001], [10.083, 3.88, 6.195], [10.371, 2.174, 12.592], [9.359, 0.531, 8.922], [7.016, 2.098, 6.072], [4.957, 0.007, 6.174], [5.346, 5.989, 5.624], [6.513, 0.741, 8.542], [1.21, 9.049, 8.206], [5.143, 7.518, 6.234], [9.977, 2.309, 6.541], [6.757, 7.617, 10.4], [9.831, 10.188, 12.83], [0.141, 4.331, 13.808], [9.336, 6.486, 6.257], [7.905, 10.429, 8.561], [3.733, 0.719, 10.594], [2.366, 6.455, 7.451], [0.948, 1.643, 6.206], [2.139, 8.177, 12.931], [6.053, 1.365, 10.004], [7.331, 5.355, 7.321], [7.575, 9.462, 14.266], [8.602, 1.874, 5.732], [4.106, 3.398, 9.922], [1.222, 7.476, 7.996], [6.362, 3.542, 5.672], [3.753, 7.246, 7.097], [2.174, 0.802, 6.886], [5.582, 6.879, 11.259], [5.979, 4.816, 6.602], [10.334, 9.829, 8.481], [5.356, 10.391, 7.771], [4.13, 4.898, 9.199], [1.809, 9.721, 6.858], [4.104, 6.592, 13.918], [3.69, 2.883, 13.285], [3.577, 0.885, 6.066], [9.269, 0.922, 10.495], [4.607, 4.0, 14.028], [9.16, 9.806, 14.396], [8.545, 7.534, 8.452], [7.699, 5.607, 21.728], [9.752, 3.998, 19.051], [2.447, 6.726, 22.024], [2.466, 6.901, 19.851], [2.144, 4.067, 19.14], [9.449, 1.475, 22.026], [7.781, 7.097, 17.847], [7.697, 8.133, 21.536], [4.476, 9.181, 14.166], [4.197, 4.143, 23.125], [4.189, 2.886, 21.541], [5.947, 8.099, 23.487], [2.447, 1.478, 22.026], [5.765, 4.536, 16.224], [5.949, 6.725, 22.019], [4.196, 9.392, 23.122], [2.45, 5.292, 23.554], [7.406, 4.651, 18.497], [0.391, 9.094, 17.342], [0.694, 8.133, 21.538], [7.625, 8.463, 19.387], [9.463, 0.181, 17.68], [3.965, 3.024, 19.457], [5.95, 5.291, 23.548], [0.695, 2.884, 21.543], [7.525, 9.676, 17.614], [5.999, 0.6, 18.068], [5.948, 1.475, 22.024], [9.448, 2.848, 23.496], [2.445, 8.1, 23.494], [5.947, 0.039, 23.551], [2.448, 0.041, 23.552], [4.197, 0.36, 21.732], [7.697, 2.883, 21.54], [6.0, 7.056, 19.778], [9.213, 5.747, 18.273], [7.904, 2.93, 19.424], [0.744, 2.607, 19.388], [4.234, 8.449, 19.331], [0.609, 6.574, 18.057], [4.282, 1.913, 17.771], [0.697, 9.388, 23.123], [7.698, 9.388, 23.121], [9.448, 0.038, 23.553], [4.228, 7.059, 17.874], [0.506, 1.446, 17.81], [5.936, 9.692, 19.67], [0.549, 7.512, 16.125], [9.354, 6.884, 19.907], [7.698, 0.358, 21.734], [2.685, 5.732, 17.939], [5.977, 6.003, 17.74], [9.447, 8.096, 23.491], [0.794, 8.28, 19.382], [2.294, 6.862, 16.176], [7.699, 4.141, 23.121], [5.97, 2.036, 19.77], [9.446, 5.29, 23.55], [7.862, 1.711, 17.849], [0.698, 4.14, 23.127], [2.482, 1.654, 19.95], [5.946, 2.851, 23.492], [4.752, 9.544, 17.43], [0.698, 0.357, 21.733], [0.7, 5.605, 21.734], [2.446, 2.85, 23.498], [9.45, 6.724, 22.021], [4.189, 8.135, 21.538], [9.431, 1.643, 19.964], [4.197, 5.609, 21.733], [9.487, 9.44, 19.4], [2.817, 4.211, 16.566], [9.356, 0.371, 15.592], [6.101, 7.144, 15.822], [7.917, 4.517, 11.945], [9.605, 6.485, 13.191], [6.274, 5.971, 12.387], [0.203, 7.837, 12.279], [9.754, 5.858, 15.886], [3.378, 1.943, 14.551], [5.872, 9.306, 15.636], [4.577, 4.716, 18.643], [5.815, 10.102, 12.401], [2.436, 9.372, 19.25], [6.0, 0.814, 15.972], [4.246, 3.104, 16.046], [7.809, 2.309, 15.571], [5.809, 5.673, 14.424], [7.946, 4.695, 14.279], [2.488, 0.247, 17.463]]}, "structure_after_r2SCAN": {"cell_angstrom": [10.5, 10.5, 29.0], "elements": "O O O O Si O O Si Si Si O O Si O O O O Si Si O O O O O Si Si O Si O O O O O Si Si Si O Si Si Si Si O O O O O O Si O O O O O O O O O O Si Si Si O O Si O O Si O O O Si O O O Hf O O Hf O O O Hf O O Hf O Hf Hf O O O O Hf Hf Hf O O O Hf Hf O O O O O O O Hf Hf Hf Hf O O Hf Hf O O O O Hf O O Hf Hf O Hf O Hf O O O Hf O O O O O O Hf O O O O O O O Na O O Zr O O Zr O Na O O Zr Na Zr O Na", "tags": "010010111110011101101110100110101000000001110010011010100001000001101110212112121222212221121112211222222211111112221111121121121212121222221211111111111111111111", "positions_angstrom": [[6.782, 2.084, 7.685], [9.197, 8.478, 10.897], [2.41, 1.189, 8.483], [6.141, 0.869, 5.446], [9.531, 5.406, 14.204], [6.708, 7.78, 6.714], [4.63, 8.17, 11.672], [10.333, 0.949, 11.673], [10.387, 5.528, 9.999], [3.763, 8.142, 13.125], [2.387, 3.432, 12.382], [4.824, 8.987, 5.566], [7.979, 6.825, 7.132], [4.863, 2.296, 12.142], [4.733, 5.995, 10.161], [0.749, 6.743, 10.622], [10.348, 5.186, 8.367], [2.389, 0.352, 9.879], [8.32, 7.45, 10.045], [9.706, 1.882, 8.088], [1.248, 0.673, 10.962], [10.171, 8.635, 14.375], [8.791, 5.883, 10.338], [5.014, 4.557, 7.883], [4.69, 2.038, 10.569], [10.426, 5.354, 6.752], [1.465, 5.712, 6.3], [0.775, 3.671, 12.408], [2.202, 9.306, 9.476], [2.702, 5.34, 8.578], [0.267, 4.237, 10.946], [10.083, 3.88, 6.195], [10.402, 2.296, 12.513], [9.359, 0.531, 8.922], [7.016, 2.098, 6.072], [4.957, 0.007, 6.174], [5.346, 5.989, 5.624], [6.513, 0.741, 8.542], [1.21, 9.049, 8.206], [5.143, 7.518, 6.234], [9.977, 2.309, 6.541], [6.733, 7.715, 10.258], [9.919, 10.29, 12.708], [0.282, 4.418, 13.751], [9.336, 6.486, 6.257], [7.905, 10.429, 8.561], [3.772, 0.706, 10.562], [2.366, 6.455, 7.451], [0.948, 1.643, 6.206], [2.173, 8.323, 12.809], [6.079, 1.363, 9.995], [7.331, 5.355, 7.321], [7.615, 9.639, 13.997], [8.602, 1.874, 5.732], [4.123, 3.395, 9.898], [1.222, 7.476, 7.996], [6.362, 3.542, 5.672], [3.753, 7.246, 7.097], [2.174, 0.802, 6.886], [5.588, 6.97, 11.139], [5.979, 4.816, 6.602], [10.334, 9.829, 8.481], [5.356, 10.391, 7.771], [4.13, 4.898, 9.199], [1.809, 9.721, 6.858], [4.182, 6.727, 13.739], [3.759, 2.979, 13.173], [3.577, 0.885, 6.066], [9.269, 1.004, 10.462], [4.697, 4.134, 13.81], [9.19, 9.935, 14.215], [8.545, 7.534, 8.452], [7.865, 5.807, 21.412], [9.896, 4.182, 18.756], [2.613, 6.926, 21.709], [2.639, 7.118, 19.54], [2.295, 4.275, 18.835], [9.615, 1.675, 21.71], [7.941, 7.299, 17.549], [7.863, 8.334, 21.22], [4.527, 9.342, 13.956], [4.363, 4.343, 22.809], [4.355, 3.086, 21.226], [6.113, 8.299, 23.172], [2.613, 1.678, 21.71], [5.91, 4.715, 15.982], [6.115, 6.925, 21.704], [4.362, 9.592, 22.806], [2.616, 5.492, 23.238], [7.553, 4.856, 18.232], [0.528, 9.292, 17.072], [0.86, 8.333, 21.222], [7.786, 8.654, 19.092], [9.607, 0.408, 17.459], [4.107, 3.229, 19.178], [6.116, 5.491, 23.232], [0.861, 3.084, 21.227], [7.667, 9.874, 17.35], [6.15, 0.804, 17.806], [6.114, 1.676, 21.708], [9.614, 3.048, 23.18], [2.611, 8.3, 23.178], [6.113, 0.24, 23.235], [2.614, 0.242, 23.236], [4.363, 0.561, 21.416], [7.863, 3.083, 21.224], [6.155, 7.242, 19.47], [9.356, 5.927, 17.984], [8.067, 3.132, 19.123], [0.906, 2.81, 19.067], [4.367, 8.647, 19.039], [0.77, 6.764, 17.791], [4.42, 2.088, 17.521], [0.863, 9.588, 22.807], [7.864, 9.588, 22.805], [9.614, 0.238, 23.237], [4.384, 7.26, 17.57], [0.665, 1.658, 17.481], [6.085, 9.882, 19.388], [0.65, 7.682, 15.902], [9.516, 7.089, 19.601], [7.864, 0.558, 21.418], [2.832, 5.947, 17.637], [6.134, 6.209, 17.487], [9.613, 8.297, 23.175], [0.949, 8.486, 19.088], [2.416, 7.117, 15.882], [7.865, 4.342, 22.805], [6.13, 2.233, 19.474], [9.612, 5.491, 23.234], [7.994, 1.921, 17.546], [0.864, 4.34, 22.811], [2.632, 1.863, 19.64], [6.112, 3.051, 23.176], [4.873, 9.744, 17.171], [0.864, 0.557, 21.417], [0.866, 5.806, 21.418], [2.612, 3.05, 23.182], [9.616, 6.924, 21.705], [4.355, 8.336, 21.222], [9.593, 1.813, 19.623], [4.363, 5.809, 21.417], [9.638, 9.643, 19.129], [2.929, 4.439, 16.269], [9.433, 0.527, 15.362], [6.243, 7.331, 15.553], [7.887, 4.47, 11.819], [9.719, 6.539, 13.054], [6.375, 6.092, 12.225], [0.232, 7.975, 12.192], [9.849, 5.972, 15.729], [3.44, 2.09, 14.462], [5.943, 9.494, 15.409], [4.713, 4.9, 18.324], [6.043, 10.062, 12.174], [2.582, 9.587, 18.949], [6.122, 0.993, 15.705], [4.372, 3.306, 15.857], [7.926, 2.472, 15.279], [5.9, 5.831, 14.232], [8.066, 4.745, 14.102], [2.621, 0.416, 17.082]]}, "run_times": ["melt and quench of 2 cells with the learned potential PET-MAD, 64 runs (162 atoms): 2,088 to 6,656 s each on 4 vCPUs (AMD EPYC, Intel Xeon).", "r²SCAN relaxation, 127 runs (162 atoms): 109 to 982 s each on 16 vCPUs (AMD EPYC, Intel Xeon).", "HSE06 single point, 4 runs (162 atoms): 477 to 1,001 s each on 16 vCPUs (AMD EPYC, Intel Xeon)."]}